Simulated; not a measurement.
{"formula": "AgZnAsO4", "space_group": "I-4", "property": "point defect", "of": {"defect": "Si on As's site"}, "method": {"name": "HSE06 supercell at one k-point, with the atoms held where r²SCAN left them after a search in PBEsol, and corrected for its size", "program": "VASP 6.6.1, with our DFT code for the band gap and the permittivities, and pydefect 0.10.1 for the correction", "known_error": "Only two deep acceptors' levels were checked, which were 0.06 and 0.13 eV deeper than measured; it binds localised holes less deeply than our study in r²SCAN, by up to 2 eV in the widest gaps."}, "notes": ["Charges from +1 to −1 were calculated, in a supercell of 56 atoms whose images lie 10.1 Å apart. There, at one mean-value k-point, away from Γ, VASP relaxed ten defect structures with PBEsol, and then, with r²SCAN, the best at each charge that the defect held. A relaxation stops, often at its first step in the second functional, once it is predicted to gain under 4 meV more in the first or 8 meV in the second, and that gain is counted. One that runs out of steps may have up to 50 meV left. The size correction (after Kumagai and Oba) uses a static permittivity of 7.1 to 8.9 by axis.", "Only the nearest neighbours are listed, so longer bonds may be left out.", "The remaining notes are on the crystal's structure and ground state.", "r²SCAN puts Cu's and Ag's filled d levels too high, so such a compound's gap is typically 0.8 to 1.5 eV too narrow, and can close."], "caution": "Some of these results are doubtful; see the notes after them.", "values": {"host_band_gap_eV": 2.8, "stable_charges": [0, -1], "further_charges_may_be_stable": true, "transition_levels": [{"charges": "0/-1", "above_valence_band_eV": 0.8, "below_conduction_band_eV": 2.01}]}, "structure": {"cell": {"a": 5.048, "c": 8.002}, "sites": [["Ag", "2a", 0, 0, 0], ["Zn", "2c", 0, 0.5, 0.25], ["As", "2b", 0, 0, 0.5], ["O", "8g", 0.1661, 0.2216, 0.3805]], "relaxed_in": "r²SCAN", "starting_structure": "a calculated one from the Alexandria database"}, "ground_state": {"method": "r²SCAN", "program": "our DFT code", "energy_above_hull_meV_per_atom": 19, "magnetic_order": "none"}, "notes_on_the_results": {"notes": ["VASP then ran HSE06 on three of the defect's structures and on the perfect cell, with the atoms held. Those are the states that were stable in r²SCAN or might become so, and the hybrid hasn't tested any other charge. The valence-band top is the perfect cell's highest level, moved by r²SCAN's step from its k-point to the true top, and the gap of 2.8 eV is HSE06's by our DFT code.", "As the Fermi level rises through the gap, the defect's charge goes from 0 to −1. (0/−1) lies 0.80 eV above the valence-band top and 2.01 eV below the conduction-band bottom. No positive state was found to be stable in the gap (but no starting structure put a second hole into the first one's distortion).", "Counting from the valence-band top, the study from r²SCAN's energies, in the same gap, has (0/−1) at 1.43 eV. That study's energy at a charge of 0 isn't plain r²SCAN's, whose self-interaction tends to spread a carrier. The trapped hole's energy is taken from its orbital, as calculated in the same structure without that carrier.", "At a charge of −1, it has 4 O at 1.63 Å, where As had 4 O at 1.69 Å. At a charge of 0, with one unpaired electron and 46% of the atoms' spin on one Ag, it has 4 O at 1.63 to 1.66 Å, where As had 4 O at 1.69 Å.", "With self-interaction taken out, the study in r²SCAN traps a hole 1.43 eV from the valence-band top, at a charge of 0. Methods can differ by half an eV or more on such a carrier, even on one structure.", "HSE06 often makes so wide a gap too narrow, by a few tenths of an eV or, in the widest, by over 2 eV, so levels may lie further from one edge or both than is given, and one just inside the true gap may be missed."]}, "run_times": {"this_property": ["Our DFT code, r²SCAN single point (7 atoms, 5×5×5 k-mesh): 6 s on 4 vCPUs (Intel Xeon).", "Our DFT code, HSE06 single point with band energies (7 atoms, 6×6×6 k-mesh, bands at 1 k-point): 33 s on 16 vCPUs (Intel Xeon).", "Our DFT code, r²SCAN single point with band energies (7 atoms, 6×6×6 k-mesh, bands at 4 k-points): 8 s on 4 vCPUs (Intel Xeon).", "Our DFT code, r²SCAN DFPT Γ-point phonons, permittivity and Born charges with their ground state (7 atoms, 144 k-points, further k-points of its own for the field's response): 30 s on 16 vCPUs (AMD EPYC).", "pydefect, finite-size charge corrections, 15 runs: 2 to 3 s each on 4 vCPUs (AMD EPYC), summing to 44 s.", "Its runs, timed or not, include those on the perfect crystal, and the semilocal search for the defect's structures."]}}